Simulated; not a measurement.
{"formula": "Cs2RbCuF6", "space_group": "Fm-3m", "property": "magnetic ground state among collinear orders", "method": {"name": "r²SCAN", "program": "dft", "known_error": "On insulators without a U in our tests, it told rightly whether a magnet has a net moment or is an antiferromagnet in 124 of 135, missed measured ordered moments by 0.4 μB on average, and gave an order to 9 of 22 that really have none. Its competing phases and elements may have used any of our builds. Put on one zero, their energies agreed within 0.13 meV per atom in nine of ten, but about one magnetic run in fifty ended in another state."}, "notes": ["The moments are spins alone, and a site's is that within a sphere whose radius is about 0.4 of its atom's shortest bond."], "caution": "Some of these results are doubtful; see the notes after them.", "structure": {"cell": {"a": 9.117}, "sites": [["Cs", "8c", 0.25, 0.25, 0.25], ["Rb", "4a", 0, 0, 0], ["Cu", "4b", 0.5, 0.5, 0.5], ["F", "24e", 0.2918, 0, 0]], "relaxed_in": "r²SCAN", "starting_structure": "a calculated one from the Materials Project"}, "values": {"magnetic_order": "antiferromagnetic", "kind_of_order_is_decided_in_this_method": true, "net_moment_μB_per_formula_unit": 0.0, "site_moments_μB": {"Cu": [1.22, -1.22], "F": [0.13, -0.13]}, "list_of_orders": [{"order": "the ground state's order (spins opposed in half of the Cu–Cu pairs at 6.45 Å)", "energy_meV_per_magnetic_atom": -1.8}, {"order": "parallel spins", "energy_meV_per_magnetic_atom": 0}, {"order": "spins opposed in 2/3 of the Cu–Cu pairs at 6.45 Å", "energy_meV_per_magnetic_atom": 0.0}, {"order": "no moments", "energy_meV_per_magnetic_atom": 1195}]}, "ground_state": {"method": "r²SCAN", "program": "dft", "energy_above_hull_meV_per_atom": 0}, "notes_on_the_results": {"notes": ["By their coarse meshes of k-points, the list's energies can be several meV off.", "Spins are opposed in half of the Cu–Cu pairs at 6.45 Å and in all at 9.12 Å. The spins form alternating (111) layers, 5.3 Å apart. With its spins parallel, the net moment is 2.00 μB per formula unit, which counts the spin outside the spheres too.", "This is the lowest state found from four collinear starts. The list's distances and energies, per Cu, are from rougher runs with fewer k-points, on the structure relaxed from parallel spins. With the full k-points, and relaxed only where that promised a gain, this state lies 1.8 meV per Cu below parallel spins. Relaxing this order promised next to no gain, so its structure is the one to which the parallel start relaxed. In the list, the state at +1195 is a metal.", "Without a U, the gap in r²SCAN of a compound with moments on an open d shell can be several times too narrow."]}}